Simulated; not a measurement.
{"formula": "CsFeS2", "space_group": "Immm", "property": "relaxed structure and formation energy", "method": {"name": "r²SCAN+rVV10", "program": "dft", "known_error": "On compounds with a large volume per atom in our tests, it missed measured formation enthalpies by 0.06 eV per atom and volumes by 1.7% on average. Its competing phases and elements may have used one too. Put on one zero, their energies agreed within 0.13 meV per atom in nine of ten, but about one magnetic run in fifty ended in another state."}, "notes": ["A learned potential took the relaxation's first steps, and DFT finished it. No distortion of lower symmetry was looked for, except any that an order of spins or orbitals brings, so the crystal may be unstable against one.", "The hull is built from a list of measured and predicted phases of these elements, in the same method. Most of those were relaxed by a learned potential and then loosely by DFT, which in a few left the potential's cell as it was.", "In our tests the cohesive energies of 22 transition metals missed by 0.4 eV per atom on average, and a compound carries its elements' errors in proportion.", "A label such as S1 counts that element's sites, in the structure's order.", "The formation energy is relative to bcc Cs, ferromagnetic bcc Fe and orthorhombic S₈.", "Without a U, the gap in r²SCAN+rVV10 of a compound with moments on an open d shell can be several times too narrow.", "r²SCAN+rVV10 can choose the wrong magnetic order, or give one to a crystal that really has none."], "caution": "Some of these results are doubtful; see the notes after them.", "structure": {"cell": {"a": 5.436, "b": 7.103, "c": 11.737}, "sites": [["Cs", "4i", 0, 0, 0.3305], ["Fe", "4e", 0.2486, 0, 0], ["S", "4g", 0, 0.2485, 0], ["S", "4j", 0.5, 0, 0.1504]], "relaxed_in": "r²SCAN+rVV10", "before_relaxation": {"source": "a measured one from the Crystallography Open Database", "space_group": "Immm", "cell": {"a": 5.42, "b": 7.13, "c": 11.92}, "sites": [["Cs", "4i", 0, 0, 0.329], ["Fe", "4e", 0.242, 0, 0], ["S", "4g", 0, 0.244, 0], ["S", "4j", 0.5, 0, 0.151]]}}, "values": {"formation_energy_eV_per_atom": -1.096, "energy_above_hull_meV_per_atom": 0, "cohesive_energy_eV_per_atom": 4.06, "band_gap_eV": 1.35, "gap_is_direct": false, "least_direct_gap_eV": 1.6, "density_g_per_cm3": 3.71, "volume_Å3_per_atom": 28.33, "magnetic_order": "antiferromagnetic", "kind_of_order_is_decided_in_this_method": true, "net_moment_μB_per_formula_unit": 0.0, "dimensions_of_bonding": 3, "is_polar": false, "nearest_neighbours_Å": {"Fe–S": 2.22, "Cs–S": 3.44}, "neighbours": {"Cs": "8 S (2 at 3.44, 2 at 3.56 and 4 at 3.81 Å) [2 more S at 4.26 Å]", "Fe": "4 S (2 at 2.22 and 2 at 2.23 Å) and 2 Fe at 2.70 and 2.73 Å [FeS₄ tetrahedron, angles 105 to 112°]", "S1": "2 Fe at 2.22 Å (75° apart) and 4 Cs at 3.81 Å", "S2": "2 Fe at 2.23 Å (75° apart) and 4 Cs (2 at 3.44 and 2 at 3.56 Å)"}, "shortest_distances_of_other_pairs_Å": {"Cs–Cs": 3.98}, "lowest_mixture_of_other_formulas": [{"formula": "CsFe2S3", "space_group": "Cmcm", "share_of_atoms": 0.545, "formation_energy_eV_per_atom": -0.954, "structure_is_from": "the Materials Project"}, {"formula": "Cs4Fe2S5", "space_group": "P-1", "share_of_atoms": 0.375, "formation_energy_eV_per_atom": -1.187, "structure_is_by_analogy": true}, {"formula": "Cs2S5", "space_group": "P2_12_12_1", "share_of_atoms": 0.08, "formation_energy_eV_per_atom": -0.779, "structure_is_from": "the Materials Project"}], "energy_above_that_mixture_meV_per_atom": -68}, "measured": ["Measured at an unlisted temperature: a = 5.420 Å, b = 7.130 Å and c = 11.920 Å (Bronger, Zeitschrift für anorganische und allgemeine Chemie 359, 225, 1968; COD 1534325). The relaxed volume is 1.6% smaller. In the measured cell, the relaxed fractional coordinates put every atom within 0.04 Å of its measured place. One Fe atom's nearest Fe in the measured crystal lies at 2.62 Å, and in the relaxed one those two lie 2.70 Å apart. Either the calculation or the measurement may be at fault, since published coordinates are often much less sure than the cell.", "Measured: density 3.64 g/cm³ (X-ray density, X-ray diffraction).", "Measured: volume 28.79 Å³/atom (diffraction)."], "notes_on_the_results": {"notes": ["In a separate calculation of its elastic constants at 0 K, a strain lowered the structure's energy, so it came out mechanically unstable. These values are for it undistorted.", "Another structure of this formula, one built by analogy with a form of RbFeS₂, in space group C2/c, lies 1 meV per atom above the crystal, which counts as a tie, and has nearly the same volume.", "The relaxed crystal is itself among the listed phases, one from the Materials Project, and the Materials Project or the COD lists a sample in its space group.", "The band gap is indirect, from the zone-boundary point k = (0.5, 0, 0.5) to Γ. The least direct gap lies at a point near k = (0.42, 0, 0). Here k is in the reciprocal axes of the conventional cell."]}, "run_times": {"relaxation_and_ground_state": ["r²SCAN+rVV10 single point, 3 runs (8 atoms): from 9 s (240 k-points, light settings) to 11 s (48 k-points, spin-polarised) on 4 vCPUs (AMD EPYC), summing to 29 s.", "r²SCAN+rVV10 single point, 17 runs (spin-polarised): from 7 s (8 atoms, 240 k-points, light settings) to 28 s (32 atoms, 80 k-points, light settings) on 16 vCPUs (AMD EPYC), summing to 3.5 min.", "r²SCAN+rVV10 relaxation, 5 runs (spin-polarised, 6 steps): from 9 s (8 atoms, 48 k-points) to 19 s (16 atoms, 45 k-points) on 16 vCPUs (AMD EPYC), summing to 72 s.", "r²SCAN+rVV10 single point with band energies, 3 runs (8 atoms, 192 k-points, spin-polarised): from 10 s (bands at 6 k-points) to 17 s (bands at 65 k-points) on 16 vCPUs (AMD EPYC), summing to 39 s.", "Together these used 87 vCPU-minutes."]}}